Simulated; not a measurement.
{"series": "Ions by the loss of Me from MO2Me, in the gas", "what_changes": "the central atom, M", "about": "These values are gathered from the members' own records, and the series may have further members that aren't given here. A pair of members is compared in the methods that have both. The methods disagree on it if two put it in opposite orders, each by more than any stated margin, and it's otherwise too close to tell if one is within that margin. Signs are counted likewise. A percentage is null where the mean size is within the margin. Agreement between methods doesn't show that they're right.", "quantities": [{"quantity": "the threshold at 0 K of dissociative attachment, with the electron on what is lost, in eV", "methods_and_checks": ["A threshold is the least energy that an electron has to bring for the parts at rest, with no barrier or resonance calculated, and a negative one means that the step gives out energy. Single points in PySCF, in a triple-zeta basis with diffuse functions (quadruple zeta for CCSD(T)), on ωB97X-D3(BJ) structures, with a shared spin–orbit shift and, unless the value is vertical, zero-point energy. A member may never have been made. Each ion has the lowest form that any start reached. Other isomers weren't searched for, and may lie lower. Thresholds of attachment aren't checked against measurements."], "members": [{"member": "e⁻ + MoO2Me → MoO2 + CH3⁻", "ωB97M-V": 2.94, "PBE0-D3(BJ)": 3.04, "r²SCAN-D4": 3.03, "B2GP-PLYP-D3(BJ)": 3.07, "CCSD(T)": 2.97}, {"member": "e⁻ + WO2Me → WO2 + CH3⁻", "note": "In ωB97M-V, WO2 is a mixture of spins (⟨S²⟩ is 0.44, against 0.00 for a pure singlet), and no energy is corrected for that.", "ωB97M-V": 3.37, "PBE0-D3(BJ)": 3.51, "r²SCAN-D4": 3.47, "B2GP-PLYP-D3(BJ)": 3.44, "CCSD(T)": 3.22}, {"member": "e⁻ + ReO2Me → ReO2 + CH3⁻", "ωB97M-V": 3.41, "PBE0-D3(BJ)": 3.4, "r²SCAN-D4": 3.41, "B2GP-PLYP-D3(BJ)": 3.57, "CCSD(T)": 3.33}], "agreement": {"margin": 0.05, "all methods": {"on_each_member's_sign": {"agree": 3, "disagree": 0}, "on_each_pair's_order": {"agree": 2, "disagree": 1}}, "PBE0-D3(BJ) against ωB97M-V": {"on_each_member's_sign": {"agree": 3, "disagree": 0}, "on_each_pair's_order": {"agree": 2, "disagree": 0, "too_close_to_tell": 1}, "mean_difference": 0.0767, "mean_absolute_difference_as_percent_of_the_mean_size": 2.6, "mean_absolute_difference_in_changes_between_members_as_percent_of_their_mean_size": 31.9}, "r²SCAN-D4 against ωB97M-V": {"on_each_member's_sign": {"agree": 3, "disagree": 0}, "on_each_pair's_order": {"agree": 2, "disagree": 0, "too_close_to_tell": 1}, "mean_difference": 0.0633, "mean_absolute_difference_as_percent_of_the_mean_size": 2.0, "mean_absolute_difference_in_changes_between_members_as_percent_of_their_mean_size": 21.3}, "B2GP-PLYP-D3(BJ) against ωB97M-V": {"on_each_member's_sign": {"agree": 3, "disagree": 0}, "on_each_pair's_order": {"agree": 2, "disagree": 0, "too_close_to_tell": 1}, "mean_difference": 0.12, "mean_absolute_difference_as_percent_of_the_mean_size": 3.7, "mean_absolute_difference_in_changes_between_members_as_percent_of_their_mean_size": 19.1}, "CCSD(T) against ωB97M-V": {"on_each_member's_sign": {"agree": 3, "disagree": 0}, "on_each_pair's_order": {"agree": 2, "disagree": 0, "too_close_to_tell": 1}, "mean_difference": -0.0667, "mean_absolute_difference_as_percent_of_the_mean_size": 2.7, "mean_absolute_difference_in_changes_between_members_as_percent_of_their_mean_size": 38.3}}}, {"quantity": "the threshold at 0 K of dissociative ionisation, in eV", "methods_and_checks": ["A threshold is the least energy that an electron has to bring for the parts at rest, with no barrier or resonance calculated, and a negative one means that the step gives out energy. Single points in PySCF, in a triple-zeta basis with diffuse functions (quadruple zeta for CCSD(T)), on ωB97X-D3(BJ) structures, with a shared spin–orbit shift and, unless the value is vertical, zero-point energy. A member may never have been made. Each ion has the lowest form that any start reached. Other isomers weren't searched for, and may lie lower. The check that follows covers only the members that are marked as within it. On 16 measured thresholds of dissociative ionisation (of halomethanes, three hydrides and three carbonyls), ωB97M-V is off by a mean of 0.25 eV (2.1%), which passes the limit of 3% that was set beforehand, as do its trends."], "members": [{"member": "e⁻ + MoO2Me → MoO2⁺ + CH3 + 2 e⁻", "note": "In the reference determinant of B2GP-PLYP-D3(BJ), MoO2⁺ is a mixture of spins (⟨S²⟩ is 0.91, against 0.75 for a pure doublet), which makes B2GP-PLYP-D3(BJ) less sure.", "ωB97M-V": 11.63, "PBE0-D3(BJ)": 11.65, "r²SCAN-D4": 11.55, "B2GP-PLYP-D3(BJ)": 11.63, "CCSD(T)": 11.48}, {"member": "e⁻ + WO2Me → WO2⁺ + CH3 + 2 e⁻", "ωB97M-V": 12.25, "PBE0-D3(BJ)": 12.15, "r²SCAN-D4": 12.03, "B2GP-PLYP-D3(BJ)": 11.98, "CCSD(T)": 11.95}, {"member": "e⁻ + ReO2Me → ReO2⁺ + CH3 + 2 e⁻", "note": "The singlet of ReO2⁺ lies too close to its triplet to be sure of its spin.", "ωB97M-V": 12.81, "PBE0-D3(BJ)": 12.62, "r²SCAN-D4": 12.46, "B2GP-PLYP-D3(BJ)": 12.49, "CCSD(T)": 12.57}], "agreement": {"margin": 0.05, "all methods": {"on_each_member's_sign": {"agree": 3, "disagree": 0}, "on_each_pair's_order": {"agree": 3, "disagree": 0}}, "PBE0-D3(BJ) against ωB97M-V": {"on_each_member's_sign": {"agree": 3, "disagree": 0}, "on_each_pair's_order": {"agree": 3, "disagree": 0}, "mean_difference": -0.09, "mean_absolute_difference_as_percent_of_the_mean_size": 0.8, "mean_absolute_difference_in_changes_between_members_as_percent_of_their_mean_size": 17.8}, "r²SCAN-D4 against ωB97M-V": {"on_each_member's_sign": {"agree": 3, "disagree": 0}, "on_each_pair's_order": {"agree": 3, "disagree": 0}, "mean_difference": -0.217, "mean_absolute_difference_as_percent_of_the_mean_size": 1.8, "mean_absolute_difference_in_changes_between_members_as_percent_of_their_mean_size": 22.9}, "B2GP-PLYP-D3(BJ) against ωB97M-V": {"on_each_member's_sign": {"agree": 3, "disagree": 0}, "on_each_pair's_order": {"agree": 3, "disagree": 0}, "mean_difference": -0.197, "mean_absolute_difference_as_percent_of_the_mean_size": 1.6, "mean_absolute_difference_in_changes_between_members_as_percent_of_their_mean_size": 27.1}, "CCSD(T) against ωB97M-V": {"on_each_member's_sign": {"agree": 3, "disagree": 0}, "on_each_pair's_order": {"agree": 3, "disagree": 0}, "mean_difference": -0.23, "mean_absolute_difference_as_percent_of_the_mean_size": 1.9, "mean_absolute_difference_in_changes_between_members_as_percent_of_their_mean_size": 12.7}}}, {"quantity": "the threshold at 0 K of dissociative attachment, with the electron on what remains, in eV", "methods_and_checks": ["A threshold is the least energy that an electron has to bring for the parts at rest, with no barrier or resonance calculated, and a negative one means that the step gives out energy. Single points in PySCF, in a triple-zeta basis with diffuse functions (quadruple zeta for CCSD(T)), on ωB97X-D3(BJ) structures, with a shared spin–orbit shift and, unless the value is vertical, zero-point energy. A member may never have been made. Each ion has the lowest form that any start reached. Other isomers weren't searched for, and may lie lower. Thresholds of attachment aren't checked against measurements."], "members": [{"member": "e⁻ + MoO2Me → MoO2⁻ + CH3", "ωB97M-V": 0.91, "PBE0-D3(BJ)": 0.91, "r²SCAN-D4": 0.93, "B2GP-PLYP-D3(BJ)": 1.15, "CCSD(T)": 0.95}, {"member": "e⁻ + WO2Me → WO2⁻ + CH3", "note": "In the reference determinant of CCSD(T), WO2⁻ is a mixture of spins (⟨S²⟩ is 1.09, against 0.75 for a pure doublet), which makes CCSD(T) and B2GP-PLYP-D3(BJ) less sure.", "ωB97M-V": 1.24, "PBE0-D3(BJ)": 1.34, "r²SCAN-D4": 1.24, "B2GP-PLYP-D3(BJ)": 1.44, "CCSD(T)": 1.2}, {"member": "e⁻ + ReO2Me → ReO2⁻ + CH3", "ωB97M-V": 0.86, "PBE0-D3(BJ)": 0.97, "r²SCAN-D4": 1.0, "B2GP-PLYP-D3(BJ)": 1.08, "CCSD(T)": 0.92}], "agreement": {"margin": 0.05, "all methods": {"on_each_member's_sign": {"agree": 3, "disagree": 0}, "on_each_pair's_order": {"agree": 2, "disagree": 1}}, "PBE0-D3(BJ) against ωB97M-V": {"on_each_member's_sign": {"agree": 3, "disagree": 0}, "on_each_pair's_order": {"agree": 2, "disagree": 0, "too_close_to_tell": 1}, "mean_difference": 0.07, "mean_absolute_difference_as_percent_of_the_mean_size": 7.0, "mean_absolute_difference_in_changes_between_members_as_percent_of_their_mean_size": 28.9}, "r²SCAN-D4 against ωB97M-V": {"on_each_member's_sign": {"agree": 3, "disagree": 0}, "on_each_pair's_order": {"agree": 2, "disagree": 0, "too_close_to_tell": 1}, "mean_difference": 0.0533, "mean_absolute_difference_as_percent_of_the_mean_size": 5.3, "mean_absolute_difference_in_changes_between_members_as_percent_of_their_mean_size": 36.8}, "B2GP-PLYP-D3(BJ) against ωB97M-V": {"on_each_member's_sign": {"agree": 3, "disagree": 0}, "on_each_pair's_order": {"agree": 2, "disagree": 0, "too_close_to_tell": 1}, "mean_difference": 0.22, "mean_absolute_difference_as_percent_of_the_mean_size": 21.9, "mean_absolute_difference_in_changes_between_members_as_percent_of_their_mean_size": 10.5}, "CCSD(T) against ωB97M-V": {"on_each_member's_sign": {"agree": 3, "disagree": 0}, "on_each_pair's_order": {"agree": 2, "disagree": 0, "too_close_to_tell": 1}, "mean_difference": 0.02, "mean_absolute_difference_as_percent_of_the_mean_size": 4.7, "mean_absolute_difference_in_changes_between_members_as_percent_of_their_mean_size": 26.3}}}]}